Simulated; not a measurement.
{"formula": "C12H16Cl2N4Ni", "space_group": "P2_1/c", "property": "refractive index and optical absorption", "method": {"name": "r²SCAN+rVV10 by independent particles, moved to HSE06's gap, without excitons, local fields, phonons or spin–orbit coupling", "program": "dft", "known_error": "We have no test on magnets, and in our tests on 54 other crystals with direct gaps over 1.2 eV, it missed the refractive index measured below the gap by 3% on average."}, "notes": ["In a magnet one shift for all transitions is crude, and those within an ion's own shell, which colour many such crystals, are missing.", "The onsets share the error of HSE06's gap. In our tests on 44 magnetic insulators of 3d metals, HSE06 missed the measured gap, mostly an edge of absorption, by 0.7 eV on average, and was usually too wide.", "The remaining notes are on the crystal's structure and ground state.", "Without a U, the gap in r²SCAN+rVV10 of a compound with moments on an open d shell can be several times too narrow.", "r²SCAN+rVV10 can choose the wrong magnetic order, or give one to a crystal that really has none."], "caution": "The crystal's structure or ground state is in some doubt; see the notes after the results.", "values": {"refractive_index_at_long_wavelengths": 1.75, "electronic_permittivity": 3.05, "refractive_index_at_589_nm": 1.78, "refractive_index_at_589_nm_by_polarisation": {"at 15° from a": 1.69, "along b": 1.78, "at 39° from c": 1.87}, "birefringence_at_long_wavelengths": 0.169, "birefringence_at_589_nm": 0.187, "abbe_number": 31, "onset_of_direct_absorption_at_1_per_μm_eV": 4.64, "onset_above_band_gap_eV": 0.31, "onset_of_direct_absorption_at_10_per_μm_eV": 4.97, "direct_absorption_at_589_nm_per_μm": 0, "efficiency_of_an_ideal_solar_cell_0.5_μm_thick_by_direct_absorption_percent": 0.0}, "structure": {"cell": {"a": 11.371, "b": 5.626, "c": 11.797, "beta": 114.54}, "sites": [["N", "4e", 0.1425, 0.1445, 0.1604], ["N", "4e", 0.159, 0.6772, 0.497], ["H", "4e", 0.1119, 0.1926, 0.2277], ["H", "4e", 0.1367, 0.6596, 0.9546], ["H", "4e", 0.1686, 0.2954, 0.1291], ["H", "4e", 0.1865, 0.5668, 0.444], ["H", "4e", 0.3146, 0.0813, 0.3974], ["H", "4e", 0.3453, 0.0116, 0.601], ["H", "4e", 0.473, 0.7492, 0.4754], ["H", "4e", 0.4876, 0.0484, 0.8248], ["Ni", "2a", 0, 0, 0], ["C", "4e", 0.2439, 0.5273, 0.7076], ["C", "4e", 0.2519, 0.695, 0.6232], ["C", "4e", 0.3244, 0.5476, 0.8335], ["C", "4e", 0.34, 0.619, 0.1664], ["C", "4e", 0.4118, 0.7649, 0.3765], ["C", "4e", 0.4198, 0.598, 0.293], ["Cl", "4e", 0.0402, 0.1847, 0.3784]], "relaxed_in": "r²SCAN+rVV10", "starting_structure": "a measured one from the Crystallography Open Database"}, "ground_state": {"method": "r²SCAN+rVV10", "program": "dft", "energy_above_hull_meV_per_atom": 139, "magnetic_order": "ferromagnetic", "kind_of_order_is_decided_in_this_method": false}, "notes_on_the_results": {"notes": ["Every transition is moved up by 1.45 eV, which makes the least direct gap 4.40 eV, as in HSE06. The band gap in HSE06 is 4.32 eV, and without a phonon or the flip of a spin nothing is absorbed between the two.", "The transition across r²SCAN+rVV10's least direct gap, at Γ, is weak: its Kane energy 2|p|²/m is 0.01 eV, as a mean over polarisations. The first transition at that point whose mean Kane energy is 1 eV or more lies 1.56 eV higher.", "Some polarisation reaches 1 per μm at 4.50 eV, and at 4.68 eV all of them do, a spread of 0.19 eV. The first polarisation lies at 40° from c and the last at 14° from c, 54° apart. In between, the strongest absorption falls back to 0.53 per μm, at 4.60 eV.", "Up to 11 eV, the mean ε₂, smoothed by 0.1 eV, has peaks of 0.84 at 5.0 eV, 6.0 at 6.6 eV and 1.3 at 7.9 eV.", "The remaining notes are on the crystal's structure and ground state.", "Its volume ends 6% smaller than in the measured structure from which it began. The calculation leaves out thermal and zero-point expansion.", "The magnetic order is undecided, since the lowest states are too close to rank with confidence.", "The gap depends on the order: in r²SCAN+rVV10 and on the same k-points, another state, with opposed spins and no net moment, has a gap that is 0.07 eV wider."]}, "run_times": {"this_property": ["HSE06 single point with band energies (70 atoms, 12 k-points, bands at 6 k-points, spin-polarised): 82 s on 32 vCPUs (Intel Xeon).", "r²SCAN+rVV10 single point with independent-particle optics (70 atoms, 60 k-points, 30-point k-mesh for the optics, 295 bands, k·p interpolation between the k-points, spin-polarised): 1.8 min on 16 vCPUs (AMD EPYC).", "r²SCAN+rVV10 single point with independent-particle optics (70 atoms, 60 k-points, 1 k-point for the optics, 108 empty bands, spin-polarised): 4.7 min on 16 vCPUs (Intel Xeon).", "Together these used 2.5 vCPU-hours."]}}